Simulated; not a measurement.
{"formula": "Na3Ni(CO3)(PO4)", "space_group": "P2_1/m", "property": "lattice thermal conductivity", "of": {"temperature_K": 600}, "method": {"name": "the phonons' Boltzmann equation with three-phonon, four-phonon and isotope scattering but none by spins, and wave-like tunnelling between branches, on forces from r²SCAN+U", "program": "The DFT code, phono3py 4.13 and FourPhonon 1.3, with our own scripts for the force constants", "known_error": "In our tests near 300 K, some in PBEsol, crystals that were too anharmonic for this method or had imaginary modes came out at 0.3 to 4 times the measured value."}, "notes": ["The crystal is taken as perfectly ordered, and any mixing of its elements on one kind of site, as in a solid solution, would usually lower the conductivity, and greatly if their masses differ widely.", "An element's sites are numbered in the order in which the structure lists them.", "Wavevectors q are in the reciprocal axes of the conventional cell.", "The remaining notes are on the crystal's structure and ground state.", "In our tests on oxides of divalent Mn or Ni, the gap in r²SCAN with a U was mostly too narrow, by up to 1.8 eV.", "r²SCAN+U can choose the wrong magnetic order, or give one to a crystal that really has none."], "caution": "Some of these results are doubtful; see the notes after them.", "structure": {"cell": {"a": 5.097, "b": 6.578, "c": 8.819, "beta": 90.73}, "sites": [["Na", "2e", 0.232, 0.25, 0.0817], ["Na", "4f", 0.2509, 0.5049, 0.7315], ["Ni", "2e", 0.7803, 0.25, 0.6512], ["C", "2e", 0.7249, 0.25, 0.9368], ["P", "2e", 0.2918, 0.25, 0.4152], ["O", "2e", 0.1485, 0.25, 0.5667], ["O", "2e", 0.5176, 0.25, 0.8514], ["O", "2e", 0.5916, 0.25, 0.4474], ["O", "2e", 0.7088, 0.25, 0.0814], ["O", "2e", 0.9506, 0.25, 0.8719], ["O", "4f", 0.2199, 0.0631, 0.3168]], "relaxed_in": "r²SCAN+U (U = 2.4 eV on Ni)", "starting_structure": "a calculated one from the Materials Project"}, "values": {"conductivity_W_per_m_K": null}, "ground_state": {"method": "r²SCAN+U", "program": "dft", "energy_above_hull_meV_per_atom": 0, "magnetic_order": "antiferromagnetic"}, "notes_on_the_results": {"notes": ["The conductivity isn't settled, since the calculation gives its phonons a mean width of 10.4% of their frequencies, which is too wide for the method, whose limit is 8%. That width may be the method's error, since the crystal has stiff bonds, with phonons up to 1599 cm⁻¹, and where such bonds swing, as in a molecular ion, this method can overstate four-phonon scattering. Without four-phonon scattering, whose calculated rates are unsure once they are so high, the mean width would be 4.7%. The fitted force constants give no imaginary phonon.", "The solution itself came to 1.29 W/(m K), as a mean over directions. That and the figures below may be far off, and count as no values. In our tests, crystals that were too anharmonic mostly came out at 0.4 to 0.9 times their measured conductivities, but CuI at 4 times. The force constants were fitted to the forces in 36 randomly displaced supercells, with Born charges found by perturbation theory with PBEsol+U, on the crystal as relaxed in that, with a U of 6.2 eV on Ni.", "By direction, the solution came to 1.23 W/(m K) along a, 1.36 along b and 1.28 along c, and its principal values are 1.17, 1.34 and 1.36. The lowest lies 37° from a.", "The forces are those of the antiferromagnetic state that was calculated, at 0 K. Its spins then have less symmetry than the crystal, so the fit averages the force constants over their domains, and misses the harmonic forces by 0.3%. Heat that the spins carry is left out, and so is their scattering of phonons. That scattering would lower the lattice's part, above all where the spins are disordered. In our test at 300 K, MnF₂, MnO and MnTe, and NiO and Fe₂O₃ with a U, came out at 0.7 to 1.4 times their measured conductivities, but Cr₂O₃ at 3.4 times.", "The heat capacity is 3.17 MJ/(m³ K). In displacements as large as classical thermal motion's, the cubic forces are 21% of the harmonic ones. The strongest bonds set that figure, which says little of a loosely held atom. Over all the modes, most of which carry little heat, the phonons' widths are on average 10.4% of their frequencies, and would be 4.7% without four-phonon scattering. Four-phonon collisions make 36% of the scattering of those that carry the heat.", "Half of the heat is carried by phonons below 67 cm⁻¹, and nine tenths below 276, in a spectrum that reaches 1599 and whose widest gap runs from 1161 to 1417. Half is carried by free paths of over 4.0 nm, in modes that hold 0.66% of the heat capacity. Half is carried by phonons that are faster than 3.1 km/s, and half by those that live longer than 1.1 ps. These medians follow whichever modes still carry the heat, so more scattering can raise them.", "By frequency, in steps of 200 cm⁻¹ from zero, the shares of the heat are 85, 7, 1, 0, 0 and 5%, with 1% above 1200. By branch, counted from the lowest at each wavevector, the first 6 carry 23, 25, 18, 5, 2 and 2%, and the other 72 together 26%.", "These are the 8 modes with the largest shares of the heat on this mesh of 245 wavevectors, each with its number of equivalent wavevectors, its frequency, speed and lifetime, and their joint share: branch 3 at q = (1/7, 0, 0), ×2, 56 cm⁻¹, 5.8 km/s, 2.5 ps, 3.6%; branch 3 at q = (0, 0, 1/5), ×2, 54 cm⁻¹, 6.9 km/s, 2.3 ps, 3.4%; branch 3 at q = (0, 1/7, 0), ×2, 46 cm⁻¹, 6.1 km/s, 3.0 ps, 3.2%; branch 2 at q = (0, 1/7, 0), ×2, 23 cm⁻¹, 3.1 km/s, 9.7 ps, 2.7%; branch 1 at q = (0, 1/7, 0), ×2, 14 cm⁻¹, 2.6 km/s, 13 ps, 2.6%; branch 2 at q = (0, 1/7, 1/5), ×4, 39 cm⁻¹, 3.7 km/s, 3.4 ps, 2.6%; branch 3 at q = (1/7, 1/7, 0), ×4, 67 cm⁻¹, 5.0 km/s, 1.5 ps, 2.4%; branch 2 at q = (1/7, 1/7, 0), ×4, 44 cm⁻¹, 3.5 km/s, 2.8 ps, 2.2%. The modes nearest Γ also stand for the longer waves that the mesh misses, so their shares, and those of the lowest frequencies, depend on the mesh. The four-phonon rates are sampled at random, so the lifetime and share of a mode that is scattered mostly that way can be far off.", "It would be 41% higher without four-phonon scattering, the same with one isotope of each element, and the same by relaxation times. Tunnelling between modes gives 52% of it, or 0.68 W/(m K), which is left out of the shares of the heat above. Our own correction for the longest sound waves, which phono3py's mesh samples poorly, gives 8% of the conductivity. In grains of 100 nm, whose walls scatter every phonon, it is 1.24 W/(m K), or 96% as much. That includes 0.68 W/(m K) of tunnelling, which was calculated again with the walls' scattering added to the modes' widths. Of the heat in those grains, tunnelling aside, half is carried below 67 cm⁻¹ and nine tenths below 297, and the lowest three branches carry 63%. With tunnelling, the conductivity within such a grain is 1.19 W/(m K) along a, 1.29 along b and 1.25 along c. Tunnelling isn't calculated again for the mean values without four-phonon scattering and with one isotope of each element, but is held at 0.68 W/(m K).", "By the fitted force constants, the lowest optical mode at Γ is 67 cm⁻¹, with 65% of its kinetic energy on Na (49% on Na1 and 16% on Na2) and 28% on O (12% on O4); and the lowest mode of the waves that double the cell, at q = (0, 0, 1/2), is 19 cm⁻¹, moving the atoms mostly along b, with 41% of its kinetic energy on O (12% on O6), 27% on Ni, 19% on Na (16% on Na2) and 12% on P. Under 40 cm⁻¹ the fit can be off by tens of cm⁻¹, and can hide a weak instability. A mode can be low because its atoms are heavy, so these shares needn't show which atom is held most loosely.", "At 600 K its phonons are strongly damped. Heat then also shifts their frequencies, which is left out, and can change the value by a third or more. The widths and the four-phonon share may be too high, and the conductivity too low, since the crystal has stiff bonds, with phonons up to 1599 cm⁻¹, and where such bonds swing, as in a molecular ion, this method can overstate four-phonon scattering.", "In its harmonic spectrum, by frozen waves, a mode at Γ or on the zone's boundary is too soft, beside the calculation's noise, to be sure of its frequency or that it's real.", "The remaining notes are on the crystal's structure and ground state.", "Learned potentials relaxed some other structures of this formula and put them higher, and DFT didn't calculate them, so one may still be lower."]}, "run_times": {"this_property": ["Drawing of randomly displaced supercells: 5 s on 4 vCPUs (AMD EPYC).", "r²SCAN+U single point, 40 runs (spin-polarised): from 16 s (156 atoms, 1 k-point) to 2.9 min (260 atoms, 4 k-points) on 16 vCPUs (AMD EPYC), summing to 43 min.", "PBEsol+U single point, 2 runs (52 atoms, spin-polarised): 13 s (16 k-points) and 43 s (72 k-points) on 16 vCPUs (AMD EPYC).", "PBEsol+U relaxation (52 atoms, 16 k-points, spin-polarised, 6 steps): 24 s on 16 vCPUs (AMD EPYC).", "PBEsol+U single point with band energies, 2 runs (52 atoms, 72 k-points, spin-polarised): 51 s (bands at 26 k-points) and 84 s (bands at 80 k-points) on 16 vCPUs (AMD EPYC).", "PBEsol+U DFPT permittivity and Born charges with their ground state (52 atoms, 16 k-points, further k-points of its own for the field's response, spin-polarised): 2.2 min on 16 vCPUs (AMD EPYC).", "phono3py and FourPhonon, phonon Boltzmann transport with three-phonon scattering and randomly sampled four-phonon processes, after a fit of force constants to given forces (26 atoms, 245 three-phonon q-points): 7.3 min on 16 vCPUs (AMD EPYC).", "Together these used 15 vCPU-hours."]}}